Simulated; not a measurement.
{"formula": "MgS", "space_group": "R3m", "property": "relaxed structure and formation energy", "method": {"name": "r²SCAN", "program": "dft", "known_error": "On compounds other than oxides and halides in our tests, it missed measured formation enthalpies by 0.06 eV per atom and volumes by 1.6% on average. Its competing phases and elements may have used any of our builds. Put on one zero, their energies agreed within 0.13 meV per atom in nine of ten, but about one magnetic run in fifty ended in another state."}, "notes": ["A learned potential took the relaxation's first steps, and DFT finished it. No distortion of lower symmetry was looked for, except any that an order of spins or orbitals brings, so the crystal may be unstable against one.", "The hull is built from a list of measured and predicted phases of these elements, in the same method. Most of those were relaxed by a learned potential and then loosely by DFT, which in a few left the potential's cell as it was.", "A label such as Mg1 counts that element's sites, in the structure's order.", "The formation energy is relative to hcp Mg and orthorhombic S₈.", "The gap in r²SCAN is typically 20 to 30% too narrow, by our tests."], "values": {"formation_energy_eV_per_atom": -1.652, "energy_above_hull_meV_per_atom": 24, "cohesive_energy_eV_per_atom": 3.98, "band_gap_eV": 4.15, "gap_is_direct": true, "least_direct_gap_eV": 4.15, "density_g_per_cm3": 2.06, "volume_Å3_per_atom": 22.69, "magnetic_order": "none", "dimensions_of_bonding": 3, "is_polar": true, "nearest_neighbours_Å": {"Mg–S": 2.45}, "neighbours": {"Mg1, Mg2, Mg3, Mg4 and Mg5": "4 S at 2.45 to 2.46 Å [MgS₄ tetrahedron]", "S1, S2, S3, S4 and S5": "4 Mg at 2.45 to 2.46 Å"}, "shortest_distances_of_other_pairs_Å": {"Mg–Mg": 3.98}, "lowest_mixture_of_other_formulas": [{"formula": "MgS2", "space_group": "Pa-3", "share_of_atoms": 0.75, "formation_energy_eV_per_atom": -1.113, "structure_is_by_analogy": true}, {"formula": "Mg", "share_of_atoms": 0.25}], "energy_above_that_mixture_meV_per_atom": -817}, "measured": ["Measured on MgS (Fm-3m): cohesive energy 185 kcal/mol, or 4.01 eV per atom (298 K).", "Measured on MgS (Fm-3m): cohesive energy 185 kcal/mol (298 K).", "Measured on MgS (Fm-3m): cohesive energy 4 eV per atom (from formation heats).", "Measured on MgS (Fm-3m): density 2.68 g/cm³ (pycnometry).", "Measured on MgS (cubic, Fm-3m): density 2.68 g/cm³ (298 K).", "Measured on MgS (rock-salt, Fm-3m): formation enthalpy -351 kJ/mol (298 K).", "Measured on MgS (Fm-3m): formation enthalpy -346 kJ/mol (298.15 K).", "Measured on MgS (Fm-3m): volume 17.61 Å³/atom (diffraction)."], "structure": {"cell": {"a": 4.022, "c": 48.572}, "sites": [["Mg", "3a", 0, 0, 0], ["Mg", "3a", 0, 0, 0.1332], ["Mg", "3a", 0, 0, 0.2663], ["Mg", "3a", 0, 0, 0.3999], ["Mg", "3a", 0, 0, 0.5331], ["S", "3a", 0, 0, 0.0505], ["S", "3a", 0, 0, 0.1837], ["S", "3a", 0, 0, 0.317], ["S", "3a", 0, 0, 0.4505], ["S", "3a", 0, 0, 0.5836]], "relaxed_in": "r²SCAN", "before_relaxation": {"source": "a calculated one from the Alexandria database", "space_group": "R3m", "cell": {"a": 4.05, "c": 48.785}, "sites": [["Mg", "3a", 0, 0, 0], ["Mg", "3a", 0, 0, 0.1332], ["Mg", "3a", 0, 0, 0.2663], ["Mg", "3a", 0, 0, 0.3999], ["Mg", "3a", 0, 0, 0.5331], ["S", "3a", 0, 0, 0.0506], ["S", "3a", 0, 0, 0.1838], ["S", "3a", 0, 0, 0.3171], ["S", "3a", 0, 0, 0.4505], ["S", "3a", 0, 0, 0.5837]]}}, "notes_on_the_results": {"notes": ["Through its 4 S, each Mg shares corners with 12 Mg (Mg–S–Mg 109 to 110°).", "The crystal lies 24 meV per atom above another structure of this formula, a measured one (COD 9008672) in space group Fm-3m. That structure has a formation energy of −1.677 eV per atom and 17.7 Å³ per atom, and is listed with 2 atoms in its primitive cell. On its own mesh of k-points, that structure's gap is 3.5 eV in r²SCAN.", "No moments survive from a start with parallel spins.", "The band gap is direct, at Γ."]}, "run_times": {"relaxation_and_ground_state": ["The learned potential PET-MAD, first guess at the structure, which DFT may not use (10 atoms): 12 s on 4 vCPUs (AMD EPYC).", "r²SCAN single point, 2 runs (10 atoms): 7 s (49 k-points, spin-polarised) and 8 s (196 k-points) on 4 vCPUs (AMD EPYC).", "r²SCAN relaxation (10 atoms, 49 k-points, 4 steps): 8 s on 4 vCPUs (AMD EPYC).", "r²SCAN single point with band energies, 2 runs (10 atoms, 49 k-points): 7 s (bands at 10 k-points) and 10 s (bands at 41 k-points) on 4 vCPUs (AMD EPYC).", "Together these used 3.5 vCPU-minutes."]}}